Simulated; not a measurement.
{"formula": "BaAg2Te2", "space_group": "I4/mmm", "property": "Bader charges", "method": {"name": "r²SCAN+rVV10, with Bader's analysis of the density", "program": "our DFT code", "known_error": "In our tests on over 100 crystals, our DFT code's and VASP's mean charges of an element differed by 0.01 e in the median, and by about 0.3 e at most, in perchlorates, where our DFT code's match a calculation with all the electrons."}, "notes": ["A Bader charge is not an oxidation state: in a salt it's usually smaller, and in an alloy it also counts how the atoms share the space.", "Our own script averages the atoms' charges, and gives any maximum of the density on a bond between two like atoms of a non-metal or metalloid to those atoms.", "The values leave out spin–orbit coupling.", "The remaining notes are on the crystal's structure and ground state.", "r²SCAN+rVV10 puts Cu's and Ag's filled d levels too high, so such a compound's gap is typically 0.6 to 1.1 eV too narrow, and can close.", "With spin–orbit coupling a gap in r²SCAN+rVV10 is usually too narrow, so it needn't be nearer the real one than the gap without."], "caution": "The crystal's structure or ground state is in some doubt; see the notes after the results.", "structure": {"cell": {"a": 4.38, "c": 15.012}, "sites": [["Ag", "4d", 0, 0.5, 0.25], ["Ba", "2a", 0, 0, 0], ["Te", "4e", 0, 0, 0.3756]], "relaxed_in": "r²SCAN+rVV10", "starting_structure": "a calculated one from the Alexandria database"}, "values": {"mean_charges_e": {"Ag": 0.15, "Ba": 1.4, "Te": -0.85}, "mean_basin_volumes_Å3": {"Ag": 21.2, "Ba": 28.6, "Te": 36.5}}, "ground_state": {"method": "r²SCAN+rVV10", "program": "our DFT code", "energy_above_hull_meV_per_atom": 29, "magnetic_order": "none"}, "notes_on_the_results": {"notes": ["The remaining notes are on the crystal's structure and ground state.", "The crystal lies 29 meV per atom above another structure of this formula, one from the Materials Project in space group Pnma."]}, "run_times": {"this_property": ["Our DFT code, r²SCAN+rVV10 single point with Bader charges (5 atoms, 288 k-points): 15 s on 4 vCPUs (Intel Xeon)."]}}